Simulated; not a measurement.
{"formula": "Rh2TiSn", "space_group": "I4/mmm", "property": "cell", "units": {"volume": "Å³ per atom", "a": "Å", "c": "Å"}, "notes": ["A calculated cell leaves out zero-point and thermal expansion, unless its method names them.", "The starting structure is a calculated one from the Open Quantum Materials Database, with 4 atoms in the primitive cell.", "A method without structure_from relaxed the crystal itself. Its time sums all of its runs on this crystal, with any search of magnetic orders. A method with structure_from starts from that ground state, whose runs its time leaves out, and so does one with relaxed_again_from, which then relaxes the crystal by its own method. Runs on elements and free atoms, which many crystals share, are mostly left out too. Machines differ, so like runs' times can differ severalfold. K-points are counted before symmetry."], "calculated": {"learned potentials": [{"method": "MACE-MPA-0 (a learned potential that was trained on PBE), at its own relaxed structure and not DFT's", "program": "UPET 0.3.1; MACE 0.3.16; ASE 3.30", "calculation": "a look by learned potentials", "values": {"volume": 15.7}, "vCPU_hours": 0.4, "longest_run": "The learned potentials MACE-MPA-0, PET-MAD, PET-OMat and PET-OMATPES, relaxation in each (2 atoms): 41 s on 4 vCPUs (AMD EPYC)", "time_is_shared_with": ["PET-MAD", "PET-OMATPES", "PET-OMat"]}, {"method": "PET-MAD (a learned potential that was trained on r²SCAN), at its own relaxed structure and not DFT's", "program": "UPET 0.3.1; MACE 0.3.16; ASE 3.30", "calculation": "a look by learned potentials", "values": {"volume": 15.57}, "vCPU_hours": 0.4, "longest_run": "The learned potentials MACE-MPA-0, PET-MAD, PET-OMat and PET-OMATPES, relaxation in each (2 atoms): 41 s on 4 vCPUs (AMD EPYC)", "time_is_shared_with": ["PET-OMATPES", "PET-OMat", "MACE-MPA-0"]}, {"method": "PET-OMat (a learned potential that was trained on PBE), at its own relaxed structure and not DFT's", "program": "UPET 0.3.1; MACE 0.3.16; ASE 3.30", "calculation": "a look by learned potentials", "values": {"volume": 15.85}, "vCPU_hours": 0.4, "longest_run": "The learned potentials MACE-MPA-0, PET-MAD, PET-OMat and PET-OMATPES, relaxation in each (2 atoms): 41 s on 4 vCPUs (AMD EPYC)", "time_is_shared_with": ["PET-MAD", "PET-OMATPES", "MACE-MPA-0"]}, {"method": "PET-OMATPES (a learned potential that was trained on r²SCAN), at its own relaxed structure and not DFT's", "program": "UPET 0.3.1; MACE 0.3.16; ASE 3.30", "calculation": "a look by learned potentials", "values": {"volume": 15.57}, "vCPU_hours": 0.4, "longest_run": "The learned potentials MACE-MPA-0, PET-MAD, PET-OMat and PET-OMATPES, relaxation in each (2 atoms): 41 s on 4 vCPUs (AMD EPYC)", "time_is_shared_with": ["PET-MAD", "PET-OMat", "MACE-MPA-0"]}], "the local density approximation": [{"method": "LDA", "program": "our DFT code", "values": {"volume": 14.89, "a": 4.048, "c": 7.268}, "vCPU_hours": 0.13, "longest_run": "Our DFT code, LDA relaxation (4 atoms, 3,456 k-points, 5 steps): 23 s on 4 vCPUs (Intel Xeon)"}], "GGAs": [{"method": "AM05", "program": "VASP 6.6.1", "values": {"volume": 15.2, "a": 4.081, "c": 7.3}}, {"method": "BLYP", "program": "our DFT code", "values": {"volume": 16.61, "a": 4.218, "c": 7.472}, "vCPU_hours": 0.12, "longest_run": "Our DFT code, BLYP single point (8 atoms, 300 k-points, spin-polarised, light settings): 15 s on 4 vCPUs (Intel Xeon)"}, {"method": "PBE", "program": "VASP 6.6.1", "values": {"volume": 15.86, "a": 4.146, "c": 7.379}}, {"method": "PBE", "program": "our DFT code", "values": {"volume": 15.86, "a": 4.145, "c": 7.382}, "vCPU_hours": 0.12, "longest_run": "Our DFT code, PBE relaxation (4 atoms, 3,456 k-points, 4 steps): 18 s on 4 vCPUs (Intel Xeon)"}, {"method": "PBEsol", "program": "our DFT code", "values": {"volume": 15.26, "a": 4.086, "c": 7.311}, "vCPU_hours": 0.13, "longest_run": "Our DFT code, PBEsol relaxation (4 atoms, 3,456 k-points, 4 steps): 19 s on 4 vCPUs (Intel Xeon)"}, {"method": "PBEsol", "program": "VASP 6.6.1", "values": {"volume": 15.26, "a": 4.086, "c": 7.31}}, {"method": "revPBE", "program": "our DFT code", "values": {"volume": 16.09, "a": 4.169, "c": 7.405}, "vCPU_hours": 0.13, "longest_run": "Our DFT code, revPBE relaxation (4 atoms, 3,456 k-points, 4 steps): 19 s on 4 vCPUs (Intel Xeon)"}, {"method": "RPBE", "program": "our DFT code", "values": {"volume": 16.19, "a": 4.179, "c": 7.415}, "vCPU_hours": 0.12, "longest_run": "Our DFT code, RPBE relaxation (4 atoms, 3,456 k-points, 4 steps): 18 s on 4 vCPUs (Intel Xeon)"}], "GGAs with dispersion forces": [{"method": "BEEF-vdW", "program": "VASP 6.6.1", "values": {"volume": 16.03, "a": 4.168, "c": 7.383}}, {"method": "optB86b-vdW", "program": "VASP 6.6.1", "values": {"volume": 15.52, "a": 4.114, "c": 7.338}}, {"method": "optB88-vdW", "program": "VASP 6.6.1", "values": {"volume": 15.8, "a": 4.143, "c": 7.367}}, {"method": "PBE+D3", "program": "our DFT code", "values": {"volume": 15.32, "a": 4.093, "c": 7.314}, "vCPU_hours": 0.12, "longest_run": "Our DFT code, PBE+D3 relaxation (4 atoms, 3,456 k-points, 4 steps): 19 s on 4 vCPUs (Intel Xeon)"}, {"method": "rev-vdW-DF2", "program": "VASP 6.6.1", "values": {"volume": 15.57, "a": 4.117, "c": 7.345}}, {"method": "revPBE+D3", "program": "our DFT code", "values": {"volume": 15.07, "a": 4.069, "c": 7.279}, "vCPU_hours": 0.13, "longest_run": "Our DFT code, revPBE+D3 relaxation (4 atoms, 3,456 k-points, 5 steps): 20 s on 4 vCPUs (Intel Xeon)"}, {"method": "rVV10", "program": "VASP 6.6.1", "values": {"volume": 16.18, "a": 4.172, "c": 7.439}}, {"method": "vdW-DF-cx", "program": "VASP 6.6.1", "values": {"volume": 15.33, "a": 4.094, "c": 7.315}}, {"method": "vdW-DF2", "program": "VASP 6.6.1", "values": {"volume": 17.08, "a": 4.256, "c": 7.546}}, {"method": "vdW-DF3-opt2", "program": "VASP 6.6.1", "values": {"volume": 15.51, "a": 4.112, "c": 7.34}}], "meta-GGAs": [{"method": "LAK", "program": "VASP 6.6.1", "values": {"volume": 16.22, "a": 4.184, "c": 7.413}}, {"method": "MS2", "program": "VASP 6.6.1", "values": {"volume": 15.35, "a": 4.094, "c": 7.327}}, {"method": "OFR2", "program": "VASP 6.6.1", "values": {"volume": 15.33, "a": 4.097, "c": 7.305}}, {"method": "r²SCAN", "program": "our DFT code", "values": {"volume": 15.51, "a": 4.12, "c": 7.311}, "vCPU_hours": 0.17, "longest_run": "Our DFT code, r²SCAN single point (8 atoms, 300 k-points, spin-polarised, light settings): 20 s on 4 vCPUs (Intel Xeon)"}, {"method": "r²SCAN", "program": "VASP 6.6.1", "values": {"volume": 15.53, "a": 4.123, "c": 7.311}}, {"method": "r²SCAN", "program": "ABINIT 10.8.3", "values": {"volume": 15.55, "a": 4.124, "c": 7.315}}, {"method": "r²SCAN+D3", "program": "our DFT code", "values": {"volume": 15.28, "a": 4.098, "c": 7.281}, "vCPU_hours": 0.19, "longest_run": "Our DFT code, r²SCAN+D3 single point (8 atoms, 300 k-points, spin-polarised, light settings): 19 s on 4 vCPUs (Intel Xeon)"}, {"method": "r²SCAN+D4", "program": "our DFT code", "values": {"volume": 15.38, "a": 4.107, "c": 7.294}, "vCPU_hours": 0.18, "longest_run": "Our DFT code, r²SCAN+D4 single point (8 atoms, 300 k-points, spin-polarised, light settings): 17 s on 4 vCPUs (Intel Xeon)"}, {"method": "r²SCAN+rVV10", "program": "our DFT code", "values": {"volume": 15.37, "a": 4.105, "c": 7.294}, "vCPU_hours": 0.18, "longest_run": "Our DFT code, r²SCAN+rVV10 single point (8 atoms, 300 k-points, spin-polarised, light settings): 13 s on 4 vCPUs (Intel Xeon)"}, {"method": "SCAN", "program": "VASP 6.6.1", "values": {"volume": 15.35, "a": 4.096, "c": 7.318}}], "hybrid functionals": [{"method": "B3LYP", "program": "our DFT code", "values": {"volume": 15.97, "a": 4.17, "c": 7.35}, "vCPU_hours": 2.2, "longest_run": "Our DFT code, B3LYP relaxation (4 atoms, 432 k-points, 5 steps): 3.7 min on 16 vCPUs (AMD EPYC)"}, {"method": "HSE06", "program": "our DFT code", "values": {"volume": 15.32, "a": 4.107, "c": 7.267}, "vCPU_hours": 1.6, "longest_run": "Our DFT code, HSE06 relaxation (4 atoms, 432 k-points, 5 steps): 2.7 min on 16 vCPUs (Intel Xeon)"}, {"method": "HSE06", "program": "VASP 6.6.1", "values": {"volume": 15.35, "a": 4.119, "c": 7.238}}, {"method": "HSE06+D3", "program": "our DFT code", "values": {"volume": 14.69, "a": 4.046, "c": 7.179}, "vCPU_hours": 2.0, "longest_run": "Our DFT code, HSE06+D3 relaxation (4 atoms, 432 k-points, 5 steps): 2.7 min on 16 vCPUs (AMD EPYC)"}, {"method": "HSEsol", "program": "our DFT code", "values": {"volume": 14.97, "a": 4.071, "c": 7.224}, "vCPU_hours": 4.4, "longest_run": "Our DFT code, HSEsol relaxation (4 atoms, 432 k-points, 5 steps): 12 min on 16 vCPUs (Intel Xeon)"}, {"method": "PBE0", "program": "our DFT code", "values": {"volume": 15.32, "a": 4.106, "c": 7.271}, "vCPU_hours": 2.3, "longest_run": "Our DFT code, PBE0 relaxation (4 atoms, 432 k-points, 5 steps): 3.5 min on 16 vCPUs (Intel Xeon)"}, {"method": "r²SCAN0", "program": "our DFT code", "values": {"volume": 15.15, "a": 4.093, "c": 7.233}, "vCPU_hours": 3.7, "longest_run": "Our DFT code, r²SCAN0 single point (4 atoms, 432 k-points, spin-polarised): 7.3 min on 16 vCPUs (Intel Xeon)"}, {"method": "r²SCANh", "program": "our DFT code", "values": {"volume": 15.36, "a": 4.104, "c": 7.295}, "vCPU_hours": 1.8, "longest_run": "Our DFT code, r²SCANh relaxation (4 atoms, 432 k-points, 4 steps): 2.3 min on 16 vCPUs (AMD EPYC)"}]}, "without_a_value": [{"methods": ["revTPSS in VASP"], "why": "Our set-up doesn't run it."}, {"methods": ["r²SCAN-L in VASP"], "why": "Our set-up doesn't run it."}]}